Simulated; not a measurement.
{"film": "Rh", "face": "Rh(111)", "precursor": "Rh(EtCp)(CO)2", "co_reactants": ["NH3", "H2"], "abbreviations": {"EtCpH": "1-ethylcyclopentadiene, C7H10", "EtCp": "ethylcyclopentadienyl, C7H9"}, "about": "A calculated cycle of thermal atomic layer deposition (ALD), in growth on one face of the film itself, so it says nothing of nucleation on another material. Its values are calculated, and use a measurement only where they say so. The precursor and the process may never have been tried, and volatility wasn't calculated. * marks an adsorbed species, (g) a gas and (s) a solid. Formulas show which atoms are joined, and no multiple bonds.", "caveat": "In rev-vdW-DF2's tests of this slab with Cl, CO and an adatom, a finer k-mesh than the energies' moved an energy of adsorption by up to 0.01 eV (0.6%), a wider cell (where the site was the same) by 0.04 eV (2.1%), and more held layers by 0.06 eV (3.0%), where the percentages are of those energies' mean size. The clean slab has no moment in rev-vdW-DF2, but r²SCAN+rVV10 has a magnetic state that is 3 meV an atom lower, which isn't used.", "series": ["Thermal ALD on Rh(111) with NH3 and then H2, in which the metal's precursor changes", "Thermal ALD on Rh(111) from Rh(EtCp)(CO)2, in which the co-reactant changes", "Thermal ALD from Rh(EtCp)(CO)2 and NH3 and then H2, in which the film or its face changes"], "conditions": "Rh(EtCp)(CO)2 at 10 Pa for 2 s, then NH3 at 100 Pa for 10 s, then H2 at 100 Pa for 10 s, each followed by 5 s in vacuum.", "method": {"slab": "The slab was cut from the crystal at rev-vdW-DF2's lattice (a = 3.811 Å), and is 6.6 Å thick, with its lowest 50% of atoms held.", "dft": "Plane-wave PAW DFT in our DFT code. Each adsorbed fragment and each step was calculated alone on a slab about 11 to 14 Å wide. Learned potentials proposed poses and paths, and rev-vdW-DF2 gave the structures and the adsorbates' harmonic vibrations. r²SCAN+rVV10, optB88-vdW and RPBE are single points on those. optB88-vdW is close kin to rev-vdW-DF2, so their agreement shows little. RPBE has no dispersion, and can leave a molecule unbound on those structures, which acts as a false barrier to its landing, so its kinetics means little for bulky precursors.", "network": "The steps were listed by rule: the loss of each ligand, the scissions of small fragments, chosen transfers of H and of ligands, and the ways to volatile products. A step outside that list may be faster. A metal complex or silane that any of our cycles doses is taken only in the pose in which it lands, even where a step makes it on the face. Some have a form that is lower by 0.2 to about 2 eV, so such a step can be far too slow. A larger ligand breaks down only by the one or two routes that a rough search with the learned potential PET-MAD found easiest, and takes H in one order. That choice matters: for one Ru precursor, adding other cycles' carbon fragments cut the growth 7 to 600 times, and the precursor's own deposition thousands of times.", "rates": "Harmonic transition-state theory, on the adsorbates' own modes less a saddle's lowest, with those under 50 cm⁻¹ raised to that, and ideal gases with their full entropy. There's no tunnelling, and equivalent paths count once. Diffusion and a molecule's landing in its adsorbed state are assumed to have no barrier. An atom joins or leaves a solid, with no barrier, as a bare adatom. On a flat face a lone one usually lies well above the solid, so the last ligand may leave more easily at a real step or island. A metal atom can also do so with one of the face's O, as at a kink, and in a further run with one halogen. Either can give etching, which may or may not be real. Where DFT's layers of a compound film's own elements, or of Al or Zn, gather into islands, atoms also pass straight between those and the solids, which can speed etching as well as growth, though a step's values are a lone adatom's. Other atoms first have to leave theirs.", "simulation": "Our own mean-field rate equations, with 15 sites a nm² and nothing fitted to measurements, ran from the clean face for up to 100 cycles. Residues can go on building up for thousands, so even a growth that isn't marked as still changing may later fall, or stop. By-products never return, one with a metal, Si or B but no C or H leaves no faster than its vapour pressure in that functional allows (where it isn't also a reactant, and the calculated solids and 100 Pa of O2 can make it up; RPBE's is often many powers of ten above the others', and can give false etching), and the face keeps its structure. In a cycle, residues stay on top and block the face, and a solid that their chemical potentials favour is only noted. The precursor was also run by itself, on the steps that all its cycles on this face share, and once more with its metal's carbides, nitrides, oxides and phosphides free to grow and one atomic layer of the film within reach. Any carbon of its own can also become graphite, with no barrier, in a third such run, and in no other. In those three its own O, and its N except on a nitride, are crowded as its other fragments are. No other solid has a surface of its own, so the model can miss the growth of an oxide that ends a real window. The cycles ended sooner only where they repeated exactly, or were very slow to integrate. Any others are marked as still changing if their deposit varied by over 5% plus 0.005 atoms a nm² in the last 30, unless they swing. A swing's mean can depend on the time steps. Bare foreign adatoms that are under 1e-20 a site name no solid, unless the face also holds islands of them, or bare carbon chains.", "crowding": "A fragment's binding weakens as in DFT's layers of it, or of one with the same two or more atoms other than H, and steeply beyond the densest, which a small cell can make too sharp for a large ligand. Any other, and NH3, is raised by the layer's spreading pressure times its van der Waals footprint, and if it's volatile by at most its binding. Any attraction in DFT's layers is left out, unless single atoms gather into islands. A gas with a calculated vapour pressure counts as volatile above 1e-4 Pa, a sharp switch that can itself start or stop the growth. Only this cycle's own layers lend their curves, so another cycle on this face may crowd the same fragment differently. A molecule that may lie on top of the layer takes almost no room, so one that evaporates slowly can pile up past a layer. A metal complex's saddle is raised as its reactants are, and any other by the mean of its two sides. There are no hydrogen bonds between unlike species, so NH3 and H2O are hindered too much. In 5678 of our rev-vdW-DF2 calculations of a fragment or a saddle in a layer of another, made after this rule was chosen, the mean rise was 0.52 eV, and 0.80 eV by this rule, whose mean error was 0.50 eV (77% of the rises' mean size). 40% of those layers were of O, CO, Cl or F, and 75% on pure metals. A full layer can jam, since a step's products need their whole size in it, which can give a false lack of growth. Growth can be very sensitive to those sizes: making one residue 7% smaller cut one cycle's a hundredfold, and giving fragments that differ only in H their own sizes, in place of one, moved some onsets by over 200 K, in several functionals alike. The model also assumes that H crowds only H, that bare metal atoms crowd only each other, that a co-reactant's own O, N, halogen, Si, B, Al or Zn species crowd only each other (but for O beside a halide or oxide precursor), and that all the rest crowd each other. In DFT's layers those groups do crowd each other. The assumption stands in for a real layer's defects and for reactions on top of it, so the groups' amounts can add up to more than a real face holds. One further run has a single group. Where a layer was calculated in two cells, and its lone fragment binds more strongly in the wider one than in the narrower, that gain counts as part of the crowding here, also for the fragments that take its curve, and so isn't in the printed steps."}, "checks_against_measurements": ["This model missed our pass mark against published processes (70% of each outcome right, and temperatures within 50 K, better than guessing their median and 75% in order). So did an earlier version, whose cases guided its changes. It ran at its own doses, on flat faces, and is fitted to no case, but wasn't built blind to any. Growth counted, self-limited or not, at any temperature that the paper tried, unless one foreign solid stayed favoured. The figures are rev-vdW-DF2's. Its new cases are too few for a pass. Of 6 processes that grew the metal, it grew it in 3, but all of those are just old cases with one more dose. In 6 that grew an oxide or a nitride, it grew no metal, but nothing else either. For 7 precursors, its temperatures of decomposition were a mean 219 K from the published ones (42% of the absolute temperature; +162 K with its sign), or 120 K (23%; +40 K) if their carbon can become graphite, against 85 K for guessing their median. Many of the published ones are only upper bounds, and one is disputed. On the old cases, which are no test of the changes, it grew the metal in 19 of the 24 that did (RPBE in 4, and rev-vdW-DF2 in 2 if every adsorbate crowds every other), and wrongly in 3 of the 11 that didn't. It was off by 78 K (16%; +58 K) in 18 lowest reported temperatures of growth, against 47 K for guessing, and by 267 K (50%; +255 K) in 8 of decomposition, or 126 K (24%; +37 K) with graphite, against 86 K. Temperatures outside 50 to 650 °C count as those ends, and without graphite 9 of the 15 precursors didn't decompose below 650 °C. Most of the processes that grew the metal burn the ligands of Ru, Rh or Ir, and none confirms the model's growth from a chloride, or of a silicide or an aluminide.", "Against the tabulated enthalpies of 26 whole reactions of 12 precursors (halides, carbonyls and RuO₄), for each molecule of precursor, the mean absolute error was 1.57 eV (47% of the mean size) in rev-vdW-DF2, 1.59 (47%) in r²SCAN+rVV10, 1.94 (57%) in optB88-vdW and 1.76 (52%) in RPBE. Every one was too far uphill in every method, so the methods' spread doesn't show this error. VASP repeated three of them in all but RPBE, and was a further 0.05 to 0.36 eV uphill (2% to 13% of the error). In rev-vdW-DF2, 93 differences between them of over 0.3 eV (5.1 on average) were 15% off, and 95% had the right sign. So rev-vdW-DF2 missed our pass mark (0.5 eV and 15%). For 3 that burn two precursors' ligands, the mean absolute error was 5.53 eV (8.9% of the mean size) in rev-vdW-DF2, 4.46 (7.1%) in r²SCAN+rVV10, 5.67 (9.1%) in optB88-vdW and 4.88 (7.8%) in RPBE. So rev-vdW-DF2 missed our pass mark (the same).", "Against 15 barriers of small molecules on Ru, Rh, Ir and NiAl, derived from measurements (three are those of functionals that match molecular beams, one of them RPBE), the mean absolute error was 0.41 eV (46% of the mean size) in rev-vdW-DF2, 0.50 (55%) in r²SCAN+rVV10, 0.35 (39%) in optB88-vdW and 0.16 (18%) in RPBE. On average rev-vdW-DF2 put the 7 from the gas 0.56 eV (77%) too low, the 5 splittings on the surface 0.29 eV (31%) too low and the 3 recombinations 0.28 eV (22%) too high. In rev-vdW-DF2, 29 differences between them of over 0.2 eV (0.87 on average) were 58% off, and 86% had the right sign. So rev-vdW-DF2 missed our pass mark (0.2 eV and 25%, with differences under 50% off and 85% right in sign). RPBE met it. Trends between faces are barely tested. No measured case had a halogen, a precursor or a large ligand, or was on Mo or a silicide.", "Against 9 binding energies of H, O and small molecules on Ru, Rh and Ir, derived from measurements, the mean absolute error was 0.33 eV (29% of the mean size) in rev-vdW-DF2, 0.49 (43%) in r²SCAN+rVV10, 0.33 (29%) in optB88-vdW and 0.29 (25%) in RPBE. In rev-vdW-DF2, all of them were too strong. RPBE's error is mostly that of NH₃ and two alkanes, which it binds too weakly or not at all. In rev-vdW-DF2, 7 differences between them of over 0.2 eV (0.61 on average) were 25% off, and 100% had the right sign. So rev-vdW-DF2 missed our pass mark (0.2 eV and 25%, with differences under 50% off and 85% right in sign). Trends between faces are barely tested. No measured case had a halogen, a precursor or a large ligand, or was on Mo or a compound."], "this_network": {"fragments": 90, "steps": {"with a saddle": 129, "with an estimated top": 1}, "layers": 17}, "how_steps_are_given": "Each functional's list is the reaction energy and the barrier (electronic, in eV), and log10 of the rate constant per second at 200, 300 and 400 °C. All are for the bare face, and count from reactants that lie apart, so crowding changes them. A rate is the constant times each reactant's coverage, and a landing's is for one site at its dose's pressure. The bonds and the prefactor are rev-vdW-DF2's, and the prefactor goes with the electronic barrier at 300 °C. The lists of fastest steps rank only scissions, chosen transfers and desorption, and not additions or most other reverse steps, which may be faster.", "cycle": {"simulation": "rev-vdW-DF2's at 350 °C", "outcome": "self-limited growth", "its last cycle's balance for each Rh atom, to two figures, without traces but with side reactions, which an endless supply of gas can make huge": "Rh(EtCp)(CO)2(g) + 5.3 H2(g) + 0.35 NH3(g) → Rh(s) + 0.34 cyclo[C(CHCH3)CHCHCHCH](g) + 0.12 C2H4(g) + 2 CO(g) + 0.17 N2(g) + 4.4 CH4(g)", "doubt": "For its gases to leave at 350 °C, the model's crowding has to weaken their binding: cyclo[C(CHCH3)CHCHCHCH]'s by at least 1.1 eV. On a real face they may stay, or react in another way.", "route": "One closed route along that cycle's net flows, for one unit of Rh. Others run beside it, so its net reaction needn't be the balance. On balance this route takes up no NH3 and H2.", "net": {"reaction": "Rh(EtCp)(CO)2(g) → Rh(s) + 19/20 cyclo[C(CHCH3)CHCHCHCH](g) + 2 CO(g) + 7/20 CH4(g)", "electronic energy, and free energy at 200, 300 and 400 °C with each gas at 1 bar, in eV": {"rev-vdW-DF2": [2.13, 0.31, -0.03, -0.36], "r²SCAN+rVV10": [2.33, 0.51, 0.17, -0.16], "optB88-vdW": [2.02, 0.21, -0.13, -0.47], "RPBE": [1.94, 0.13, -0.21, -0.55]}, "agreement": "The functionals disagree on the sign at 300 °C, where they differ by up to 0.38 eV, or 281% of its mean size.", "by_other_methods": {"about": "Enthalpy at 298 K, partly from measurement. The gases and the solid's free atoms are in each method, in Gaussians, with rev-vdW-DF2's vibrations. The atoms condense by their elements' measured enthalpies of sublimation (CRC Handbook, 2000), and a compound forms from its elements in rev-vdW-DF2. It has no spin–orbit coupling, whose lowering of a heavy atom would put deposition further downhill. No rate or simulation uses it. Against the tabulated enthalpies of 12 reductions of gaseous halides and oxides by H₂, the mean absolute error was 0.46 eV (20% of the mean size) in ωB97M-V, 0.55 (23%) in ωB97M(2) and 0.35 (15%) in CCSD(T). So ωB97M-V missed our pass mark (0.5 eV and 15%). On the 26 reactions by which the slabs' methods were checked, the mean absolute error was 0.72 eV (21% of the mean size) in ωB97M-V, 0.85 (25%) in ωB97M(2) and 0.32 (9.4%) in CCSD(T). On the 3 that burn ligands, the mean absolute error was 1.68 eV (2.7% of the mean size) in ωB97M-V, 1.68 (2.7%) in ωB97M(2) and 0.32 (2.1%) in CCSD(T) (on the 1 that gave a value). No scored case had Rh or Ir.", "enthalpy_at_25_°C_eV": {"CCSD(T)": 1.48, "ωB97M-V": 1.06, "ωB97M(2)": 1.82}}}, "doses": [{"dose": "Rh(EtCp)(CO)2", "sum": "Rh(EtCp)(CO)2(g) → Rh(s) + 19/20 cyclo[C(CHCH3)CHCHCHCH](g) + 1/20 CCHCHC(C)CHC* + 2 CO(g) + 5/8 H2(g)", "steps": [{"step": "Rh(EtCp)(CO)2(g) → Rh(EtCp)(CO)2*", "rev-vdW-DF2": [-3.37, 0.0, 3.7, 3.7, 3.6], "r²SCAN+rVV10": [-3.89, 0.0, 3.7, 3.7, 3.6], "optB88-vdW": [-3.41, 0.0, 3.7, 3.7, 3.6], "RPBE": [-1.35, 0.0, 3.7, 3.7, 3.6]}, {"step": "Rh(EtCp)(CO)2* → Rh(EtCp)(CO)* + CO*", "rev-vdW-DF2": [-0.55, 0.04, 12.6, 12.6, 12.7], "r²SCAN+rVV10": [-0.57, 0.02, 12.8, 12.8, 12.8], "optB88-vdW": [-0.49, 0.04, 12.6, 12.6, 12.7], "RPBE": [-0.53, 0.1, 11.9, 12.1, 12.2], "bonds_at_the_saddle": "Rh–C 2.46 Å", "log10_prefactor": 13.0}, {"step": "Rh(EtCp)(CO)* → Rh(EtCp)* + CO*", "rev-vdW-DF2": [-0.06, 0.11, 11.5, 11.7, 11.9], "r²SCAN+rVV10": [-0.08, 0.08, 11.8, 12.0, 12.1], "optB88-vdW": [-0.01, 0.1, 11.6, 11.8, 12.0], "RPBE": [-0.15, 0.06, 12.0, 12.1, 12.2], "bonds_at_the_saddle": "Rh–C 2.71 Å", "log10_prefactor": 12.7}, {"step": "Rh(EtCp)* → Rh(cyclo[C(CHCH3)CHCHCHCH])* + H*", "rev-vdW-DF2": [-0.28, 0.82, 5.4, 6.6, 7.5], "r²SCAN+rVV10": [-0.47, 0.79, 5.7, 6.9, 7.7], "optB88-vdW": [-0.08, 0.92, 4.3, 5.7, 6.8], "RPBE": [0.58, 1.18, 1.5, 3.4, 4.8], "bonds_at_the_saddle": "C–H 1.57 Å", "log10_prefactor": 13.8}, {"step": "Rh(cyclo[C(CHCH3)CHCHCHCH])* → Rh* + cyclo[C(CHCH3)CHCHCHCH]*", "rev-vdW-DF2": [-0.01, 0.33, 9.3, 9.9, 10.3], "r²SCAN+rVV10": [0.01, 0.34, 9.1, 9.8, 10.2], "optB88-vdW": [-0.06, 0.29, 9.7, 10.2, 10.6], "RPBE": [0.03, 0.44, 8.1, 8.9, 9.4], "bonds_at_the_saddle": "Rh–C 2.57 Å", "log10_prefactor": 12.7}, {"step": "cyclo[C(CHCH3)CHCHCHCH]* → cyclo[C(CHCH2)CHCHCHCH]* + H*", "times": "1/20", "rev-vdW-DF2": [-0.15, 0.6, 7.4, 8.3, 9.0], "r²SCAN+rVV10": [-0.24, 0.57, 7.7, 8.6, 9.2], "optB88-vdW": [-0.04, 0.71, 6.2, 7.4, 8.2], "RPBE": [0.04, 0.75, 5.9, 7.1, 7.9], "bonds_at_the_saddle": "C–H 1.34 Å", "log10_prefactor": 13.6}, {"step": "cyclo[C(CHCH2)CHCHCHCH]* → cyclo[C(CHCH)CHCHCHCH]* + H*", "times": "1/20", "rev-vdW-DF2": [0.0, 0.54, 8.7, 9.5, 10.0], "r²SCAN+rVV10": [-0.07, 0.51, 9.0, 9.7, 10.2], "optB88-vdW": [0.11, 0.64, 7.6, 8.5, 9.2], "RPBE": [0.12, 0.66, 7.4, 8.4, 9.1], "bonds_at_the_saddle": "C–H 1.61 Å", "log10_prefactor": 14.2}, {"step": "cyclo[C(CHCH3)CHCHCHCH]* → cyclo[C(CHCH3)CHCHCHCH](g)", "times": "19/20", "rev-vdW-DF2": [3.64, 3.64, -19.2, -12.5, -7.9], "r²SCAN+rVV10": [4.16, 4.16, -24.9, -17.2, -11.8], "optB88-vdW": [3.5, 3.5, -17.7, -11.3, -6.8], "RPBE": [1.64, 1.64, 2.0, 5.0, 7.1], "log10_prefactor": 19.4}, {"step": "cyclo[C(CHCH)CHCHCHCH]* → cyclo[C(CHC)CHCHCHCH]* + H*", "times": "1/20", "rev-vdW-DF2": [0.0, 0.55, 8.5, 9.3, 9.9], "r²SCAN+rVV10": [-0.05, 0.56, 8.4, 9.3, 9.9], "optB88-vdW": [0.05, 0.62, 7.8, 8.8, 9.4], "RPBE": [0.02, 0.59, 8.0, 9.0, 9.6], "bonds_at_the_saddle": "C–H 1.59 Å", "log10_prefactor": 14.2}, {"step": "cyclo[C(CHC)CHCHCHCH]* → CHCHCHC(CH)CHC*", "times": "1/20", "rev-vdW-DF2": [0.55, 1.17, 0.9, 3.0, 4.5], "r²SCAN+rVV10": [0.51, 1.19, 0.7, 2.8, 4.3], "optB88-vdW": [0.66, 1.26, -0.1, 2.2, 3.8], "RPBE": [0.67, 1.26, -0.1, 2.2, 3.8], "bonds_at_the_saddle": "C–C 1.99 Å", "log10_prefactor": 13.3}, {"step": "CHCHCHC(CH)CHC* → CCHCHC(CH)CHC* + H*", "times": "1/20", "rev-vdW-DF2": [-0.14, 0.44, 9.7, 10.4, 10.8], "r²SCAN+rVV10": [-0.21, 0.41, 10.0, 10.6, 11.0], "optB88-vdW": [-0.07, 0.51, 9.0, 9.8, 10.3], "RPBE": [-0.1, 0.49, 9.2, 9.9, 10.5], "bonds_at_the_saddle": "C–H 1.59 Å", "log10_prefactor": 14.2}, {"step": "CCHCHC(CH)CHC* → CCHCHC(C)CHC* + H*", "times": "1/20", "rev-vdW-DF2": [-0.15, 0.42, 10.3, 10.9, 11.3], "r²SCAN+rVV10": [-0.17, 0.44, 10.0, 10.7, 11.1], "optB88-vdW": [-0.15, 0.42, 10.2, 10.8, 11.3], "RPBE": [-0.29, 0.3, 11.5, 11.9, 12.2], "bonds_at_the_saddle": "C–H 1.59 Å", "log10_prefactor": 14.6}, {"step": "CO* → CO(g)", "times": "2", "rev-vdW-DF2": [2.1, 2.1, -5.7, -1.9, 0.7], "r²SCAN+rVV10": [2.3, 2.3, -7.8, -3.7, -0.8], "optB88-vdW": [2.0, 2.0, -4.6, -1.0, 1.5], "RPBE": [1.58, 1.58, -0.2, 2.7, 4.6], "log10_prefactor": 16.6}, {"step": "2 H* → H2*, with no saddle by assumption", "times": "5/8", "note": "Many starts of H2* fell apart as they relaxed on the learned potential PET-MAD, so the simulation lets it split and rejoin with no saddle, beside any path that has one. DFT didn't test that.", "reaction_energy_eV": {"rev-vdW-DF2": 0.57, "r²SCAN+rVV10": 0.62, "optB88-vdW": 0.53, "RPBE": 0.53}}, {"step": "H2* → H2(g)", "times": "5/8", "rev-vdW-DF2": [0.47, 0.47, 9.4, 10.2, 10.7], "r²SCAN+rVV10": [0.65, 0.65, 7.4, 8.6, 9.3], "optB88-vdW": [0.39, 0.39, 10.3, 10.9, 11.3], "RPBE": [0.22, 0.22, 12.0, 12.3, 12.6], "log10_prefactor": 14.3}, {"step": "Rh* → Rh(s)", "reaction_energy_eV": {"rev-vdW-DF2": -1.55, "r²SCAN+rVV10": -1.62, "optB88-vdW": -1.47, "RPBE": -1.36}}]}, {"dose": "H2", "sum": "1/20 CCHCHC(C)CHC* + 5/8 H2(g) → 7/20 CH4(g)", "steps": [{"step": "CCHCHC(C)CHC* → CCHCHCCHC* + C*", "times": "1/20", "rev-vdW-DF2": [0.17, 1.19, 0.7, 2.9, 4.4], "r²SCAN+rVV10": [-0.02, 1.19, 0.7, 2.8, 4.4], "optB88-vdW": [0.27, 1.19, 0.7, 2.9, 4.4], "RPBE": [0.36, 1.22, 0.4, 2.6, 4.1], "bonds_at_the_saddle": "C–C 2.33 Å", "log10_prefactor": 13.3}, {"step": "CCHCHCCHC* → CHCCHCHC* + C*", "times": "1/20", "rev-vdW-DF2": [0.24, 1.34, -0.4, 2.0, 3.8], "r²SCAN+rVV10": [0.23, 1.43, -1.3, 1.3, 3.1], "optB88-vdW": [0.16, 1.23, 0.8, 3.0, 4.6], "RPBE": [0.08, 1.16, 1.5, 3.6, 5.1], "bonds_at_the_saddle": "C–C 2.15 Å", "log10_prefactor": 13.8}, {"step": "CHCCHCHC* → CCHCHC* + CH*", "times": "1/20", "rev-vdW-DF2": [-0.42, 0.83, 4.2, 5.6, 6.7], "r²SCAN+rVV10": [-0.61, 0.8, 4.5, 5.9, 6.9], "optB88-vdW": [-0.27, 0.89, 3.6, 5.1, 6.3], "RPBE": [-0.22, 0.88, 3.6, 5.2, 6.3], "bonds_at_the_saddle": "C–C 2.35 Å", "log10_prefactor": 13.0}, {"step": "CCHCHC* → CHCHC* + C*", "times": "1/20", "rev-vdW-DF2": [0.54, 1.53, -2.7, 0.0, 2.0], "r²SCAN+rVV10": [0.39, 1.54, -2.8, 0.0, 1.9], "optB88-vdW": [0.56, 1.56, -3.1, -0.3, 1.7], "RPBE": [0.59, 1.58, -3.3, -0.4, 1.6], "bonds_at_the_saddle": "C–C 2.08 Å", "log10_prefactor": 13.5}, {"step": "CHCHC* → CHC* + CH*", "times": "1/20", "rev-vdW-DF2": [-0.07, 1.14, 2.0, 4.1, 5.5], "r²SCAN+rVV10": [-0.16, 1.19, 1.5, 3.6, 5.1], "optB88-vdW": [0.0, 1.17, 1.7, 3.8, 5.2], "RPBE": [-0.01, 1.18, 1.6, 3.7, 5.2], "bonds_at_the_saddle": "C–C 2.00 Å", "log10_prefactor": 14.1}, {"step": "H2(g) → H2*", "times": "5/8", "rev-vdW-DF2": [-0.47, 0.0, 5.8, 5.7, 5.7], "r²SCAN+rVV10": [-0.65, 0.0, 5.8, 5.7, 5.7], "optB88-vdW": [-0.39, 0.0, 5.8, 5.7, 5.7], "RPBE": [-0.22, 0.0, 5.8, 5.7, 5.7]}, {"step": "H2* → 2 H*", "times": "5/8", "rev-vdW-DF2": [-0.57, 0.02, 13.0, 13.1, 13.1], "r²SCAN+rVV10": [-0.62, 0.01, 13.0, 13.1, 13.1], "optB88-vdW": [-0.53, 0.04, 13.0, 13.1, 13.1], "RPBE": [-0.53, 0.03, 13.0, 13.1, 13.1], "bonds_at_the_saddle": "H–H 1.17 Å", "log10_prefactor": 13.3}, {"step": "CHC* + H* → C2H2*", "times": "1/20", "rev-vdW-DF2": [-0.27, 0.7, 6.0, 7.3, 8.3], "r²SCAN+rVV10": [-0.17, 0.75, 5.4, 6.8, 7.8], "optB88-vdW": [-0.4, 0.7, 6.0, 7.3, 8.3], "RPBE": [-0.39, 0.7, 6.0, 7.3, 8.2], "bonds_at_the_saddle": "C–H 1.61 Å", "log10_prefactor": 13.5}, {"step": "C2H2* → 2 CH*", "times": "1/20", "rev-vdW-DF2": [-0.46, 0.68, 6.0, 7.1, 8.0], "r²SCAN+rVV10": [-0.57, 0.65, 6.3, 7.4, 8.2], "optB88-vdW": [-0.4, 0.73, 5.4, 6.7, 7.6], "RPBE": [-0.4, 0.72, 5.5, 6.8, 7.7], "bonds_at_the_saddle": "C–C 2.31 Å", "log10_prefactor": 13.1}, {"step": "C* + H* → CH*", "times": "3/20", "rev-vdW-DF2": [-0.28, 0.74, 5.5, 6.9, 7.8], "r²SCAN+rVV10": [-0.17, 0.82, 4.7, 6.2, 7.3], "optB88-vdW": [-0.35, 0.74, 5.5, 6.9, 7.9], "RPBE": [-0.37, 0.73, 5.6, 7.0, 8.0], "bonds_at_the_saddle": "C–H 1.61 Å", "log10_prefactor": 13.4}, {"step": "CH* + H* → CH2*", "times": "7/20", "rev-vdW-DF2": [0.59, 0.64, 6.3, 7.5, 8.4], "r²SCAN+rVV10": [0.65, 0.69, 5.7, 7.1, 8.0], "optB88-vdW": [0.56, 0.64, 6.3, 7.6, 8.4], "RPBE": [0.55, 0.62, 6.6, 7.8, 8.6], "bonds_at_the_saddle": "C–H 1.44 Å", "log10_prefactor": 13.2}, {"step": "CH2* + H* → CH3*", "times": "7/20", "rev-vdW-DF2": [0.18, 0.59, 6.7, 7.9, 8.7], "r²SCAN+rVV10": [0.23, 0.64, 6.1, 7.4, 8.3], "optB88-vdW": [0.12, 0.58, 6.8, 7.9, 8.8], "RPBE": [0.14, 0.58, 6.8, 7.9, 8.8], "bonds_at_the_saddle": "C–H 1.58 Å", "log10_prefactor": 13.1}, {"step": "CH3* + H* → CH4*", "times": "7/20", "rev-vdW-DF2": [0.05, 0.67, 6.7, 8.0, 9.0], "r²SCAN+rVV10": [0.22, 0.79, 5.3, 6.9, 8.1], "optB88-vdW": [-0.15, 0.57, 7.7, 8.9, 9.8], "RPBE": [-0.47, 0.44, 9.0, 10.0, 10.7], "bonds_at_the_saddle": "C–H 1.55 Å", "log10_prefactor": 13.9}, {"step": "CH4* → CH4(g)", "times": "7/20", "rev-vdW-DF2": [0.14, 0.14, 11.2, 11.3, 11.3], "r²SCAN+rVV10": [0.21, 0.21, 10.6, 10.8, 10.9], "optB88-vdW": [0.19, 0.19, 10.8, 10.9, 11.0], "RPBE": [-0.11, 0.0, 13.0, 13.1, 13.1], "log10_prefactor": 12.6}]}]}, "competing_reactions": {"fastest_steps_of_each_reactant_and_ligand": {"Rh(EtCp)(CO)2*": [{"step": "Rh(EtCp)(CO)2* → Rh(EtCp)(CO)* + CO*", "values": "as above"}, {"step": "Rh(EtCp)(CO)2* → Rh(CO)2* + (EtCp)*", "note": "Its top is the highest of several saddles.", "rev-vdW-DF2": [-0.74, 0.33, 10.4, 10.8, 11.1], "r²SCAN+rVV10": [-0.96, 0.23, 11.5, 11.7, 11.9], "optB88-vdW": [-0.57, 0.37, 10.0, 10.5, 10.9], "RPBE": [-0.05, 0.88, 4.6, 6.0, 7.0], "bonds_at_the_saddle": "Rh–C 2.94 Å", "log10_prefactor": 13.7}, {"step": "Rh(EtCp)(CO)2* → Rh(cyclo[C(CHCH3)CHCHCHCH])(CO)2* + H*", "rev-vdW-DF2": [-0.81, 0.53, 8.9, 9.6, 10.1], "r²SCAN+rVV10": [-1.08, 0.5, 9.3, 9.9, 10.4], "optB88-vdW": [-0.56, 0.62, 8.0, 8.9, 9.5], "RPBE": [0.07, 0.83, 5.7, 7.0, 7.9], "bonds_at_the_saddle": "C–H 1.57 Å", "log10_prefactor": 14.3}, {"step": "Rh(EtCp)(CO)2* → Rh(EtCp)(CO)2(g)", "rev-vdW-DF2": [3.37, 3.37, -16.7, -10.5, -6.2], "r²SCAN+rVV10": [3.89, 3.89, -22.2, -15.1, -10.1], "optB88-vdW": [3.41, 3.41, -17.1, -10.9, -6.5], "RPBE": [1.35, 1.35, 4.8, 7.2, 8.9], "log10_prefactor": 19.1}], "NH3*": [{"step": "NH3* → NH3(g)", "rev-vdW-DF2": [1.14, 1.14, 4.3, 6.2, 7.5], "r²SCAN+rVV10": [1.26, 1.26, 3.0, 5.1, 6.5], "optB88-vdW": [1.13, 1.13, 4.4, 6.2, 7.5], "RPBE": [0.59, 0.59, 10.1, 11.0, 11.6], "log10_prefactor": 16.2}, {"step": "NH3* + O* → NH2* + OH*", "rev-vdW-DF2": [0.42, 1.04, 2.2, 4.0, 5.2], "r²SCAN+rVV10": [0.34, 1.04, 2.1, 3.9, 5.2], "optB88-vdW": [0.44, 1.03, 2.2, 4.0, 5.3], "RPBE": [0.59, 1.06, 1.9, 3.7, 5.0], "bonds_at_the_saddle": "N–H 2.11 Å, H–O 0.99 Å", "log10_prefactor": 13.1}, {"step": "NH3* + NH* → 2 NH2*", "rev-vdW-DF2": [0.42, 1.15, 1.4, 3.3, 4.6], "r²SCAN+rVV10": [0.39, 1.19, 1.0, 2.9, 4.3], "optB88-vdW": [0.41, 1.15, 1.4, 3.3, 4.6], "RPBE": [0.48, 1.18, 1.1, 3.1, 4.4], "bonds_at_the_saddle": "N–H 1.21 Å, H–N 1.38 Å", "log10_prefactor": 13.4}, {"step": "NH3* → NH2* + H*", "rev-vdW-DF2": [0.13, 1.37, -0.7, 1.6, 3.2], "r²SCAN+rVV10": [0.05, 1.38, -0.8, 1.5, 3.1], "optB88-vdW": [0.19, 1.42, -1.3, 1.1, 2.7], "RPBE": [0.29, 1.52, -2.3, 0.2, 2.0], "bonds_at_the_saddle": "N–H 1.43 Å", "log10_prefactor": 13.6}], "H2*": [{"step": "H2* → 2 H*", "values": "as above"}, {"step": "H2* → H2(g)", "values": "as above"}], "(EtCp)*": [{"step": "(EtCp)* → cyclo[C(CHCH3)CHCHCHCH]* + H*", "rev-vdW-DF2": [-0.46, 0.34, 10.3, 10.8, 11.2], "r²SCAN+rVV10": [-0.56, 0.31, 10.7, 11.1, 11.4], "optB88-vdW": [-0.39, 0.43, 9.4, 10.1, 10.5], "RPBE": [-0.27, 0.48, 8.9, 9.7, 10.2], "bonds_at_the_saddle": "C–H 1.42 Å", "log10_prefactor": 13.8}], "CO*": [{"step": "CO* → CO(g)", "values": "as above"}, {"step": "CO* → C* + O*", "rev-vdW-DF2": [0.96, 2.8, -16.9, -11.8, -8.2], "r²SCAN+rVV10": [0.79, 2.83, -17.2, -12.1, -8.4], "optB88-vdW": [1.0, 2.84, -17.4, -12.2, -8.5], "RPBE": [1.24, 3.04, -19.5, -13.9, -10.0], "bonds_at_the_saddle": "C–O 1.86 Å", "log10_prefactor": 12.8}]}, "the_precursor_alone": {"about": "One dose and purge of the precursor on the clean face at 400 °C, in rev-vdW-DF2's simulation.", "gases_given_off_less_taken_up_per_nm2": {"H2(g)": 9.5, "CO(g)": 9.3, "Rh(EtCp)(CO)2(g)": -4.7, "cyclo[C(CHCH3)CHCHCHCH](g)": 1.8}, "left_on_each_nm2": {"CCHCHC(C)CHC*": 2.9}, "one_of_its_routes": "Rh(EtCp)(CO)2(g) → Rh(s) + cyclo[C(CHCH3)CHCHCHCH](g) + 2 CO(g) + 1/2 H2(g)", "steps": [{"step": "Rh(EtCp)(CO)2(g) → Rh(EtCp)(CO)2*", "values": "as above"}, {"step": "Rh(EtCp)(CO)2* → Rh(EtCp)(CO)* + CO*", "values": "as above"}, {"step": "Rh(EtCp)(CO)* → Rh(EtCp)* + CO*", "values": "as above"}, {"step": "Rh(EtCp)* → Rh(cyclo[C(CHCH3)CHCHCHCH])* + H*", "values": "as above"}, {"step": "Rh(cyclo[C(CHCH3)CHCHCHCH])* → Rh* + cyclo[C(CHCH3)CHCHCHCH]*", "values": "as above"}, {"step": "cyclo[C(CHCH3)CHCHCHCH]* → cyclo[C(CHCH3)CHCHCHCH](g)", "values": "as above"}, {"step": "CO* → CO(g)", "times": "2", "values": "as above"}, {"step": "2 H* → H2*, with no saddle by assumption", "times": "1/2", "values": "as above"}, {"step": "H2* → H2(g)", "times": "1/2", "values": "as above"}, {"step": "Rh* → Rh(s)", "values": "as above"}]}, "by_thermodynamics": {"about": "Each reactant's most favourable overall reaction by itself or with the film, whatever its rate, among the calculated solids and this network's gases, by rev-vdW-DF2's free energy at 300 °C.", "Rh(EtCp)(CO)2": {"reaction": "Rh(EtCp)(CO)2(g) → Rh(s) + 23/4 C(s) + CO2(g) + 9/4 CH4(g)", "electronic energy, and free energy at 200, 300 and 400 °C with each gas at 1 bar, in eV": {"rev-vdW-DF2": [-3.59, -4.76, -4.98, -5.18], "r²SCAN+rVV10": [-3.7, -4.86, -5.08, -5.29], "optB88-vdW": [-3.64, -4.8, -5.02, -5.23], "RPBE": [-2.69, -3.86, -4.08, -4.28]}, "agreement": "The functionals agree on the sign at 300 °C, where they differ by up to 1.00 eV, or 21% of its mean size."}, "NH3": {"reaction": "NH3(g) → 3/2 H2(g) + 1/2 N2(g)", "electronic energy, and free energy at 200, 300 and 400 °C with each gas at 1 bar, in eV": {"rev-vdW-DF2": [0.84, -0.01, -0.12, -0.24], "r²SCAN+rVV10": [0.99, 0.14, 0.03, -0.09], "optB88-vdW": [0.77, -0.08, -0.19, -0.31], "RPBE": [0.8, -0.05, -0.16, -0.28]}, "agreement": "The functionals disagree on the sign at 300 °C, where they differ by up to 0.22 eV, or 176% of its mean size."}, "H2": "none"}, "decomposition_in_the_gas": {"method": "Single points in Gaussian bases in our DFT code, on PBE0-D3(BJ) structures, for the single steps that a search with the learned potential OrbMol-v2 found likeliest. Saddles have transition-state theory's rates, and bonds that break without one a ceiling, from rejoining at every collision. The rates are for 10 Pa of the vapour in 100 Pa of N2, and are forward ones alone, so less is lost where the products rejoin. Surfaces, chains and routes of several steps aren't counted, and can be far faster. Against 5 measured rates of silanes' and aluminium alkyls' eliminations at high pressure, the rates were off by a mean factor of 18.1 in ωB97M-V, 19.8 in PBE0-D3(BJ) and 86.0 in r²SCAN-D4. As free-energy barriers, in ωB97M-V, 8 differences between them of over 0.2 eV (0.68 on average) were 29% off, and 100% had the right sign. So ωB97M-V missed our pass mark (tenfold, with differences under 50% off and 85% right in sign). No transition metal's rate was checked, nor the slowing at low pressure. These rates aren't in the simulation.", "Rh(EtCp)(CO)2": {"fastest_at_400_°C": "Rh(EtCp)(CO)2 → Rh(EtCp)(CO) + CO", "log10 of a ceiling on the calculated channels' forward rate per second at 200, 300 and 400 °C": {"ωB97M-V": [-4.7, -0.7, 2.1], "PBE0-D3(BJ)": [-7.9, -3.3, -0.1], "r²SCAN-D4": [-9.3, -4.5, -1.1], "ωB97M(2)": [-7.3, -2.9, 0.3], "CCSD(T)": [-6.4, -2.1, 0.9]}}, "NH3": {"fastest_at_400_°C": "NH3 → NH2 + H", "log10 of a ceiling on the calculated channels' forward rate per second at 200, 300 and 400 °C": {"ωB97M-V": [-38.2, -29.6, -23.6], "PBE0-D3(BJ)": [-36.8, -28.6, -22.7], "r²SCAN-D4": [-36.3, -28.1, -22.3], "ωB97M(2)": [-38.4, -29.8, -23.8], "CCSD(T)": [-37.9, -29.4, -23.5]}}, "H2": {"fastest_at_400_°C": "H2 → 2 H", "log10 of a ceiling on the calculated channels' forward rate per second at 200, 300 and 400 °C": {"ωB97M-V": [-39.8, -31.6, -25.8], "PBE0-D3(BJ)": [-38.0, -30.1, -24.5], "r²SCAN-D4": [-39.4, -31.3, -25.6], "ωB97M(2)": [-39.8, -31.6, -25.8], "CCSD(T)": [-40.2, -31.9, -26.1]}}}}, "simulated_growth": {"about": "Simulated every 25 °C. Growth is the metal's atoms a nm² in the last cycle, and counts from 0.15. It's unlimited, as in chemical vapour deposition, if it's over 30 or if a dose of the precursor by itself still deposits over a quarter as much after 200 to 1,900 s of it, on the shared steps, which lack any traps or routes that this cycle's add. That deposit may then still be changing, by tenfold or more. What one reactant deposits otherwise is named at about that share, and etching is a net loss of the metal. Such rates assume an endless supply of gas. Self-limited growth needn't be saturated, since the cycle may clear the residues that stop a reactant by itself. A window is where growth is self-limited, the metal's share of the deposit is within 9 at.% of the film's, the precursor doesn't go on depositing with its residues, and no foreign solid is named. One is named only if it's favoured at the end of every dose (in unlimited growth, of the precursor's), among the elements and the incomplete set of compounds, nearly all binary, that were calculated. The face also has to hold over one atom a nm² of each of its foreign elements, even if only in whole ligands, so a solid may be favoured within a window too. Of several, the one that gains most for each of its atoms is named, though another may be more stable. Wherever growth passed those tests as self-limited, up to five cycles were also run with the precursor's dose 100 times as long, and likewise with that of any co-reactant with Al or Zn. The precursor's part of a deposit is its metal, and that co-reactant's is all the rest. Unless that part was then under 4.5 atoms a nm², or under 7.5 times the usual growth, whole runs followed with the dose 10 and 100 times as long, and one that swings gives its mean. A rise from one length to the next is steep if each usual dose's length adds over 0.15 atoms a nm², and over a quarter of the usual growth. Growth doesn't count as self-limited where that part passes 45 atoms a nm² (80 for the precursor on a metal, with a co-reactant of Si or B, or with one of Al or Zn where the precursor alone deposits under 0.15) with or after a steep rise, even if it then levels off. Where the hundredfold dose gave under 45, but over 13.5 and over 22.5 times the usual growth, a dose 1,000 times as long was run too, which counts only if its own rise is steep. All those runs start from the clean face, which a longer dose can poison sooner, so a rise can be missed. The amounts are given up to 400 °C, and not for the further runs. All four functionals put every checked deposition from a halide, a carbonyl or RuO4 too far uphill, by about half of its enthalpy's mean size, so a lack of growth, or etching, may be false even where they agree.", "doubt": "The precursor's carbon has no sink in the model's main runs, so any that stays shuts the face, and limits the growth by assumption. A lack of deposition by the precursor alone, or a window's upper end, is therefore no sign that it's stable. In the other limit, if its carbon can also become graphite with no barrier, which may be too easy, the precursor alone first goes on depositing at 325 °C in rev-vdW-DF2. Only bare C atoms and chains become graphite, so any other fragments can jam the face, and delay that by over 100 K.", "rev-vdW-DF2": {"outcomes": {"50 to 100 °C": "no growth of Rh", "125 to 150 °C": "self-limited growth", "175 to 225 °C": "self-limited growth, with solid C favoured", "250 °C": "no growth of Rh, with solid C favoured", "275 to 300 °C": "self-limited growth, with solid C favoured", "325 to 525 °C": "self-limited growth", "550 °C": "growth; the deposit rises steeply with a longer dose of Rh(EtCp)(CO)2, to several layers", "575 to 650 °C": "unlimited growth, with solid C favoured"}, "°C": [100, 150, 200, 250, 300, 350, 400], "Rh in a cycle": [0.085, 3.2, 4.1, 4.7], "Rh from the precursor alone, with no sink for its carbon": [0, 0, 0, 0.0074, 0.013, 0.021, 0.024], "Rh from the precursor alone, if its residues can form solids, and its carbon graphite, with no barrier": [0, 0, 0, 12, 17], "still_changing_in_the_last_cycle": "225 to 250 °C", "earlier_cycles_that_did_grow_where_the_last_doesn't,_if_ten_or_more": {"250 °C": 54}, "C left in broken ligands by its first dose": [15, 20, 20, 20, 20, 20, 20], "at_100_°C_where_the_cycles_give_no_growth": {"left_on_each_nm2": {"cyclo[C(CHC)CHCHCHCH]*": 2.8, "H*": 0.2, "CCHCHC(C)CHC*": 0.077, "N*": 0.054}, "most_limiting_step": "(EtCp)* + H* → EtCpH*, in the dose and purge of H2. Its barrier on the bare face is 0.91 eV. Made ten times faster both ways, it raises the growth a few cycles later from 0.085 to 0.17, the most of 8 tried that pile up no residue. Over the last 20 of 200 more cycles the mean growth is 0.17 with that haste, and 0.085 without."}}, "r²SCAN+rVV10": {"outcomes": {"50 to 125 °C": "no growth of Rh", "150 to 225 °C": "self-limited growth", "250 °C": "no growth of Rh, with solid C favoured", "275 °C": "no growth of Rh", "300 to 600 °C": "self-limited growth", "625 to 650 °C": "unlimited growth, with solid C favoured"}, "°C": [100, 150, 200, 250, 300, 350, 400], "Rh in a cycle": [0.03, 0.2, 0.26, 0.093, 3.0, 3.1, 3.1], "Rh from the precursor alone, with no sink for its carbon": [0.0077, 0, 0, 0, 0, 0, 0], "Rh from the precursor alone, if its residues can form solids, and its carbon graphite, with no barrier": [0.0077, 0, 0, 0, 0.022, 0.068, 7.9], "still_changing_in_the_last_cycle": "250 °C", "earlier_cycles_that_did_grow_where_the_last_doesn't,_if_ten_or_more": {"250 °C": 47}, "C left in broken ligands by its first dose": [14, 19, 21, 21, 21, 21, 21], "at_125_°C_where_the_cycles_give_no_growth": {"left_on_each_nm2": {"H*": 4.4, "cyclo[C(CHC)CHCHCHCH]*": 2.5, "CCHCHC(C)CHC*": 0.33, "N*": 0.32}}}, "optB88-vdW": {"outcomes": {"50 to 75 °C": "no growth of Rh", "100 to 125 °C": "self-limited growth", "150 to 300 °C": "self-limited growth, with solid C favoured", "325 to 475 °C": "self-limited growth", "500 to 650 °C": "unlimited growth, with solid C favoured"}, "°C": [100, 150, 200, 250, 300, 350, 400], "Rh in a cycle": [0.19, 1.1, 1.3, 1.2, 9.2, 14, 18], "Rh from the precursor alone, with no sink for its carbon": [0.011, 0.011, 0.029, 0.028, 0.033, 0.053, 0.37], "Rh from the precursor alone, if its residues can form solids, and its carbon graphite, with no barrier": [0.011, 0.011, 0.27, 0.61, 110, 130], "atoms a nm² in a cycle with longer doses of Rh(EtCp)(CO)2": {"225 °C": {"times as long": [1, 10, 100], "Rh": [1.4, 4.5, 15]}}, "C left in broken ligands by its first dose": [15, 20, 20, 20, 20, 20, 20], "at_75_°C_where_the_cycles_give_no_growth": {"left_on_each_nm2": {"cyclo[C(CHC)CHCHCHCH]*": 2.8}, "most_limiting_step": "cyclo[C(CHCH3)CHCHCHCH]* → cyclo[C(CHCH3)CHCHCHCH](g), in the dose and purge of Rh(EtCp)(CO)2. Its barrier on the bare face is 3.50 eV. Made ten times faster both ways, it raises the growth a few cycles later from 0.084 to 0.14, the most of 6 tried that pile up no residue. Over the last 20 of 200 more cycles the mean growth is 0.14 with that haste, and 0.084 without."}}, "RPBE": {"outcomes": {"50 °C": "no growth of Rh", "75 to 100 °C": "unlimited growth, with solid C favoured", "125 °C": "growth, with solid C favoured; the deposit rises steeply with a longer dose of Rh(EtCp)(CO)2, to several layers", "150 to 650 °C": "unlimited growth, with solid C favoured"}, "°C": [100, 150, 200, 250, 300, 350, 400], "Rh in a cycle": [4.5, 36, 2.5, 380, 1400, 1300, 1000], "Rh from the precursor alone, with no sink for its carbon": [1.1, 0.35, 7.7, 10, 9.5, 28, 70], "Rh from the precursor alone, if its residues can form solids, and its carbon graphite, with no barrier": [1.1, 0.47, 120, 1800, 3800, 13000], "atoms a nm² in a cycle with longer doses of Rh(EtCp)(CO)2": {"125 °C": {"times as long": [1, 10, 100], "Rh": [20, 130, 410]}}, "still_changing_in_the_last_cycle": "150 to 175 °C", "C left in broken ligands by its first dose": [0.42, 4.9, 16, 16, 16, 17, 15], "at_50_°C_where_the_cycles_give_no_growth": {"left_on_each_nm2": {"CO*": 7.7}, "most_limiting_step": "CO* → CO(g), in the dose and purge of Rh(EtCp)(CO)2. Its barrier on the bare face is 1.58 eV. Made ten times faster both ways, it raises the growth a few cycles later from 0.054 to 0.29, the most of 7 tried that pile up no residue. Over the last 20 of 200 more cycles the mean growth is 0.29 with that haste, and 0.054 without."}}, "rev-vdW-DF2, if every adsorbate crowds every other": {"50 to 100 °C": "no growth of Rh", "125 to 325 °C": "self-limited growth, with solid C favoured", "350 to 475 °C": "self-limited growth", "500 to 650 °C": "unlimited growth, with solid C favoured"}}, "one_simulated_cycle": {"about": "Cycle 3 of rev-vdW-DF2's simulation at 350 °C, on each nm². Only the largest amounts are given.", "doses": [{"dose": "Rh(EtCp)(CO)2", "gases_given_off_less_taken_up": {"H2(g)": 9.2, "CO(g)": 8.2, "Rh(EtCp)(CO)2(g)": -4.1, "cyclo[C(CHCH3)CHCHCHCH](g)": 1.2}, "left_after_its_purge": {"CCHCHC(C)CHC*": 2.9, "N*": 1.3}}, {"dose": "NH3", "gases_given_off_less_taken_up": {"H2(g)": 8.8, "NH3(g)": -5.9, "N2(g)": 0.7, "HCN(g)": 0.02}, "left_after_its_purge": {"N*": 5.7, "CCHCHC(C)CHC*": 2.9}}, {"dose": "H2", "gases_given_off_less_taken_up": {"H2(g)": -40, "CH4(g)": 18, "NH3(g)": 4.4, "C2H4(g)": 0.47, "cyclo[C(CHCH3)CHCHCHCH](g)": 0.18, "HCN(g)": 0.021}, "left_after_its_purge": {"N*": 1.3, "C*": 0.05}}]}, "simulated_window_up_to_400_°C": {"rev-vdW-DF2": "125 to 150 and 325 to 400 °C", "r²SCAN+rVV10": "150 to 225 and 300 to 400 °C", "optB88-vdW": "100 to 125 and 325 to 400 °C", "RPBE": "none", "agreement": "The functionals disagree on whether there is one.", "rev-vdW-DF2, if every adsorbate crowds every other": "350 to 400 °C", "what the precursor's own deposition leaves of each window if its carbon can also become graphite with no barrier": {"rev-vdW-DF2": "125 to 150 and 325 °C", "r²SCAN+rVV10": "150 to 225 and 300 to 350 °C", "optB88-vdW": "100 to 125 and 325 °C"}, "caveat": "Within rev-vdW-DF2's window, a long dose of the precursor by itself favours solid C. It might go on decomposing on that solid, which the model can't show, so a real window may end far lower.", "solids_within_a_cycle": "At 350 °C rev-vdW-DF2 favours solid C after Rh(EtCp)(CO)2, by 0.94 eV an atom; and C after NH3, by 0.93 eV an atom. The model keeps such atoms on top, for another dose to remove, so a real film may be less pure, or that solid.", "self-limited growth, without the window's other conditions": {"rev-vdW-DF2": "125 to 225 and 275 to 400 °C", "r²SCAN+rVV10": "150 to 225 and 300 to 400 °C", "optB88-vdW": "100 to 400 °C", "RPBE": "none"}}}